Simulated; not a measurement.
{"property": "XPS core-level shifts at a defect", "host": "wurtzite ZnO", "formula": "ZnO", "space_group": "P6_3mc", "defect": "Bi on a site of Zn", "symbol": "Bi_Zn(+3)", "charge": 3, "series": ["Core-level shifts of the host's atoms around a guest on a site of Zn in wurtzite ZnO"], "method": "Every value is calculated by DFT, and not measured, in the plane-wave PAW program VASP 6.6.1. The cell has 140 sites, on a lattice from r²SCAN in our DFT code, with one mean-value k-point, a cutoff of 410 eV, a finer grid for the density than usual and the PAW files Bi_d, O and Zn. The start is the lowest state of this charge in an earlier search of many sites, shapes and spins, in r²SCAN and HSE06. Its relaxation is in the meta-GGA r²SCAN, as a closed shell. That state's bonds, charges and core levels are used to choose at most three atoms, within 5.5 Å of the defect. On that structure, r²SCAN, the screened hybrid HSE06 and the GGA PBEsol give each one's binding energy as the difference of two total energies (ΔSCF), without and with a whole core hole. Its electron leaves the cell, the valence electrons relax, and the atoms and the other core electrons are held. The hole has no spin, and there is no spin–orbit coupling. Such an energy holds a constant of the PAW file, so only its shift is given, from a reference in the same supercell. Our own code aligns each cell with the perfect one by its far atoms' core levels, and takes out the potential of a charged defect's images, as Kumagai and Oba's point charges (Phys. Rev. B 89, 195205) in the crystal's calculated static permittivity. Bader charges are from critic2, with the smooth valence density summed in the whole density's basins, so they can differ from all-electron ones. The warm-ups start from neutral atoms' density, which in a charged cell draws a harmless warning from VASP's mixer (BRMIX).", "definitions": "A positive shift is to a higher binding energy. It's that between two peaks of one sample, with one Fermi level, in the limit of few defects. A defect that moves the Fermi level also moves all the peaks together, which isn't counted. A charged defect's own potential is counted, with no screening by free carriers or by a nearby defect of the other sign. The initial-state part is from the Kohn–Sham core level in the ground state, and the screening part is the rest, which is negative where the electrons screen the hole better than at the reference. The final state is the one that an SCF with a closed shell reached, and there are no satellites, widths or intensities. Few atoms lie beside a dilute defect, so a shift doesn't show that its peak could be seen. A small v is a vacancy.", "lab_check": "This method missed its lab check, whose mark was a mean miss of 25%. On 36 shifts of a host's atom with one or two known bonds changed, r²SCAN's mean miss was 0.63 eV, or 56% of the measured shifts' mean size (59% in HSE06 and 52% in PBEsol). Of the 34 that were measured at 0.3 eV or more, it gave 33 the right sign and 1 almost no shift, but it gave the smaller shift of Si–H in silicon the wrong sign. All are lines of O, C, Si, Ge or As, so no metal's line was checked, and none was measured at a lone defect in a bulk crystal. They are of the same bond at a surface, at an interface or in a film, where its strain, screening and charge differ. Our shift was too large in 13 of the 14 where our defect was charged (mostly O–H), and too small in 15 of the 22 where it was neutral. On 6 shifts between two forms of a guest, mostly in heavily doped or implanted samples, r²SCAN's mean miss was 2.55 eV (89%), with every sign right. Most of that miss is from two shifts in SiO₂ between forms of opposite charge, which it made about 2.5 times too large.", "known_error": "In our tests in r²SCAN, a cell about twice as large moved 35 shifts at 16 charged defects by a mean 0.02 eV (1.5% of their mean size) and at most 0.08, and 12 shifts at 6 neutral ones by a mean 0.04 eV (6%) and at most 0.15, at a deep defect in silicon. A cutoff of 600 eV with harder PAW files for the light elements moved 20 shifts by a mean 0.01 eV (0.7%). Like atoms' core levels in the perfect cells differ by up to 0.04 eV, and mostly by under 0.01, so a shift of under 0.1 eV means little. Searching 47 defects again, with three times the random moves, found a state that was over 0.1 eV lower at 5 of their 154 stable charges (3%), all in oxides.", "notes": ["Bi's PAW file holds its 5s and 5p shells frozen. It wasn't tested, but in our tests on gas molecules such files made W's and Pt's 4f shifts 31 and 4% larger than all-electron ΔSCF's in PySCF."], "lines": [{"line": "Bi 4f", "atom": "Bi1", "which": "the defect's own Bi", "neighbours_in_r²SCAN": "5 O at 2.06 to 2.25 Å", "Bader_charge_in_r²SCAN_e": 2.32, "against": "the line of Bi_Zn(+1) in the same crystal", "no_value": {"r²SCAN": "With the core hole, a level was partly filled."}}, {"line": "O 1s", "atom": "O3", "which": "the O whose bonds the defect changes most, or one of several such, which is on or near a site of its own, 2.1 Å from the nearest part of the defect", "neighbours_in_r²SCAN": "3 Zn at 2.05 to 2.13 Å and 1 Bi at 2.06 Å", "Bader_charge_in_r²SCAN_e": -1.15, "against": "the line of O in the perfect crystal", "no_value": {"r²SCAN": "With the core hole, the far atoms feel about half of the usual charge or less, by a rough test of ours. So unless a filled defect level is only polarised, the valence band may have given the defect much of an electron, leaving a hole spread over the cell, whose energy this cell can't give."}}, {"line": "Zn 2p", "atom": "Zn17", "which": "the Zn whose bonds the defect changes most, or one of several such, which is on or near a site of its own, 5.3 Å from the nearest part of the defect", "neighbours_in_r²SCAN": "3 O at 1.90 to 1.91 Å", "Bader_charge_in_r²SCAN_e": 1.23, "against": "the line of Zn in the perfect crystal", "shift_eV": {"r²SCAN": 1.65, "HSE06": 1.74, "PBEsol": 1.56}, "agreement_between_methods": "The three methods agree on the sign. They span 0.18 eV, or 11% of their mean size.", "parts_in_r²SCAN_eV": {"initial_state": 1.82, "screening": -0.17}, "alignment_and_images_included_in_r²SCAN_eV": 1.08, "reference_sites_in_r²SCAN": [{"neighbours": "4 O at 1.97 to 1.98 Å", "Bader_charge_e": 1.27}]}], "structure_in_r²SCAN": {"shape": "One Bi lies on a 4-fold site of Zn, with 5 O at 2.06 to 2.25 Å. Of the host's other atoms, these have drawn apart: O–Zn from 1.98 to 3.08 Å.", "largest_force_eV_per_Å": 0.03, "triplet_above_the_closed_shell_at_this_structure_and_k_point_eV": 0.67, "nearest_and_most_shifted_atoms": {"columns": "atom, x, y and z (Å from the defect's middle), Bader charge (e), and initial-state shift (eV; Bi 4f, O 1s and Zn 2p) from its own site in the perfect crystal, or for one of the defect's own atoms from its reference", "rows": ["Bi1 0.000 0.000 0.000 +2.32 +1.51", "O2 0.002 2.041 -0.313 -1.16 +2.42", "O3 -1.765 -1.021 -0.322 -1.15 +2.42", "O4 1.766 -1.022 -0.319 -1.16 +2.42", "O5 0.000 -0.003 2.120 -1.16 +2.41", "O6 0.002 0.002 -2.255 -1.22 +2.02", "Zn7 -0.002 2.004 -2.435 +1.28 +1.66", "Zn8 1.732 -1.002 -2.441 +1.28 +1.66", "Zn9 -1.727 -1.002 -2.448 +1.28 +1.67", "Zn10 -3.396 0.038 0.319 +1.28 +1.33", "Zn11 3.403 0.039 0.317 +1.28 +1.33", "Zn12 -1.732 2.933 0.337 +1.28 +1.31", "Zn13 -1.672 -2.971 0.320 +1.28 +1.31", "Zn14 1.669 -2.974 0.316 +1.28 +1.32", "Zn15 1.740 2.936 0.334 +1.28 +1.31", "Zn16 1.670 -0.980 2.900 +1.28 +1.32", "Zn17 0.006 0.004 -5.336 +1.23 +1.82"]}, "references": {"Bi_Zn(+1)": "One Bi lies on a 4-fold site of Zn, with 4 O at 2.21 to 2.22 Å."}, "primitive_cell_Å": ["3.2354 0.0000 0.0000", "-1.6177 2.8020 0.0000", "0.0000 0.0000 5.2115"], "supercell_matrix": [[2, 4, -1], [1, -3, -1], [-4, -3, -1]], "nearest_image_Å": 12.4}, "run_times": ["r²SCAN relaxation in VASP, with core levels and a triplet's single point, 2 runs (140 atoms): 1,005 to 1,495 s each on 16 vCPUs (AMD EPYC, Intel Xeon).", "r²SCAN relaxation of the perfect cell in VASP, with core levels (140 atoms): 606 s on 16 vCPUs (AMD EPYC).", "r²SCAN single point in VASP, and its Bader charges in critic2, 3 runs (140 atoms): 372 to 525 s each on 16 vCPUs (AMD EPYC).", "r²SCAN single points without a core hole and with each, in VASP, from a semilocal warm-up, 4 runs (140 atoms): 559 to 968 s each on 16 vCPUs (AMD EPYC).", "HSE06 single point without a core hole, in VASP, from a semilocal warm-up, 2 runs (140 atoms): 999 to 1,423 s each on 16 vCPUs (AMD EPYC, Intel Xeon).", "HSE06 single point with a core hole, in VASP, from a semilocal warm-up, 2 runs (140 atoms): 1,057 to 1,592 s each on 16 vCPUs (AMD EPYC, Intel Xeon).", "PBEsol single points without a core hole and with each, in VASP, from a semilocal warm-up, 2 runs (140 atoms): 560 to 945 s each on 16 vCPUs (AMD EPYC).", "PBEsol single point without a core hole, in VASP, from a semilocal warm-up (140 atoms): 241 s on 16 vCPUs (AMD EPYC)."]}